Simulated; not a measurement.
{"formula": "Gd6MoO12", "space_group": "R-3", "property": "electronic permittivity and Born charges", "method": {"name": "HSE06 perturbation theory, with the ions held, on the structure from r²SCAN, in its magnetic order", "program": "dft", "known_error": "In our tests of HSE06 on 15 magnetic insulators, beside four in which it gave no value or didn't finish, the electronic permittivity was typically 6% from the measured one, and no crystal's mean error was much over 10%, except in two compounds of Eu, whose values were 20 and 51% too high."}, "notes": ["The indices and the reflectance, at normal incidence, hold well below the gap and above the vibrations, and the polarisability is by Clausius and Mossotti's relation. A single permittivity is a mean over directions, and the single index and the reflectance follow from the mean electronic permittivity. The principal indices are listed lowest first, and the birefringence is their spread.", "Tensors have x along a and y in the plane of a and b, and a Born tensor is that of the atom at its site's listed position, with a row for each direction of the field. An element's sites are numbered in the structure's order.", "The structure's stability wasn't tested in HSE06.", "The remaining notes are on the crystal's structure and ground state.", "The gap in r²SCAN is typically 20 to 30% too narrow, by our tests.", "r²SCAN can choose the wrong magnetic order, or give one to a crystal that really has none."], "values": {"electronic_permittivity": 4.32, "refractive_index": 2.08, "principal_refractive_indices": [2.04, 2.097, 2.097], "birefringence": 0.057, "reflectance_below_the_gap": 0.123, "electronic_polarisability_Å3_per_formula_unit": 33.5, "electronic_permittivity_tensor": [[4.4, 0, 0], [0, 4.4, 0], [0, 0, 4.16]], "born_charges_e": [{"site": "Gd", "mean": 4.02, "tensor": [[4.18, 0.29, -0.34], [0.23, 3.92, -0.19], [-0.44, 0.21, 3.95]]}, {"site": "Mo", "mean": 7.96, "tensor": [[8.55, -0.28, 0], [0.28, 8.55, 0], [0, 0, 6.77]]}, {"site": "O1", "mean": -2.65, "tensor": [[-2.89, -0.24, -0.13], [-0.21, -2.61, 0.12], [-0.07, -0.05, -2.44]]}, {"site": "O2", "mean": -2.7, "tensor": [[-1.97, 0.77, -0.36], [0.7, -3.48, 1.14], [-0.44, 1.29, -2.64]]}]}, "structure": {"cell": {"a": 9.884, "c": 9.473}, "sites": [["Gd", "18f", 0.0445, 0.2563, 0.6447], ["Mo", "3a", 0, 0, 0], ["O", "18f", 0.0342, 0.2243, 0.4014], ["O", "18f", 0.0392, 0.1812, 0.8895]], "relaxed_in": "r²SCAN", "starting_structure": "a guess, made by putting other elements into another crystal's structure, and relaxing or resizing it with learned potentials"}, "ground_state": {"method": "r²SCAN", "program": "dft", "energy_above_hull_meV_per_atom": 0, "magnetic_order": "antiferromagnetic"}, "run_times": {"this_property": ["HSE06 single point (19 atoms, 3×3×3 k-mesh, spin-polarised): 69 s on 16 vCPUs (AMD EPYC).", "HSE06 DFPT permittivity and Born charges with their ground state (19 atoms, 3×3×3 k-mesh, spin-polarised): 10 min on 32 vCPUs (AMD EPYC).", "Together these used 5.8 vCPU-hours."]}}